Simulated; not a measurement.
{"material": "amorphous Si₆₂Al₃₁Ge₇ oxide", "family": "silicate glasses and oxynitrides", "design": {"base": "Si", "second": "Al", "second_percent": 31, "third": "Ge", "third_percent": 7, "fourth": null, "fourth_percent": 0, "nitrogen": 0}, "nominal_atomic_percent": {"Al": 10.9, "Ge": 2.46, "O": 64.85, "Si": 21.79}, "method": "One cell of this glass, which learned potentials quenched from the melt and DFT then relaxed. One cell's values scatter about the glass's. Springs kept the hot anions from pairing. So fast a quench leaves more disorder than a real glass has, and the composition may really crystallise or unmix. VASP then calculated the cells in r²SCAN+rVV10 at one k-point, without spin. A cell counts as relaxed if no force is over 0.15 eV/Å. A learned potential proposes how the ions follow a strain or a field, and directions in which it slides are pinned. That can leave one cell's modulus a fifth too high. The moduli are Voigt's averages, an upper bound. Neighbours are counted within 1.32 times the cation's usual distance to its three nearest anions, and their means are over the cations. The mean bond length averages each kind of bond's median. The formation energy is from the elements' crystals and molecules, whose runs had their own cutoff and k-meshes, with no correction. The electrons' responses are plain r²SCAN's. The spectrum is of independent electrons on a finer mesh, with the empty bands raised by HSE06's shift. Tauc's line is fitted where α is 30,000 to 200,000 per cm, and no gap is given where it ends well below the cells' lowest transitions. The index is at 633 nm, from ε∞ in a finite field, with that spectrum's dispersion.", "check_against_measurements": {"summary": "Against measurements on dense films and bulk glasses of oxides and oxynitrides, this method's mean error, and its root-mean-square error in a change, were: density 1% low and 5% (45 cases); Young's modulus 18% low and 21% (29 cases); index 1% high and 3% (34 cases); dielectric constant κ 3% low and 37% (76 cases); Tauc gap 13% low and 23% (31 cases, and 1 with no value). Over amorphous materials of all sorts, they were 1% high and 2% for 50 bond lengths, and 1% high and 13% for 53 coordination numbers. No formation energy or thermal conductivity was compared.", "properties": {"density": {"bar": "met", "least_change_taken_as_resolved": "12%"}, "Young's modulus": {"bar": "missed, with an error in a change of 21% (23% among films), against a bar of 11% and 64% for predicting no change", "least_change_taken_as_resolved": "26%"}, "refractive index": {"bar": "missed, with an error in a change of 4.1% among films, against a bar of 3.5% and 19% for predicting no change", "least_change_taken_as_resolved": "7%"}, "dielectric constant κ": {"bar": "missed, with an error in a change of 37% (45% among films), against a bar of 15% and 90% for predicting no change", "least_change_taken_as_resolved": "45%"}, "Tauc gap": {"bar": "missed, with an error in a change of 23%, against a bar of 9% and 39% for predicting no change", "least_change_taken_as_resolved": "26%"}, "mean bond length": {"bar": "missed, with an error in a change of 2.7% among films, against a bar of 2% and 22% for predicting no change", "least_change_taken_as_resolved": "4%"}, "mean coordination number": {"bar": "missed, with an error in a change of 13% (15% among films), against a bar of 10% and 69% for predicting no change", "least_change_taken_as_resolved": "17%"}}}, "atoms_in_the_cell": {"Al": 10, "Ge": 3, "O": 63, "Si": 21}, "density_g_per_cm3": 2.65, "youngs_modulus_gpa": 75.567, "mean_coordination": 4.118, "mean_bond_length_angstrom": 1.68, "formation_energy_ev_per_atom": -2.864, "static_dielectric_constant": 5.263, "refractive_index": 1.545, "tauc_gap_ev": 5.417, "bulk_modulus_gpa": 38.256, "shear_modulus_gpa": 32.272, "electronic_dielectric_constant": 2.358, "hse06_gap_between_levels_at_gamma_ev": 5.624, "failures": [], "structure_from_the_learned_potential": {"cubic_cell_side_angstrom": 11.028, "positions_angstrom": {"Al": [[9.42, 5.047, 6.934], [5.134, 6.559, 9.195], [1.179, 9.688, 2.762], [5.166, 0.407, 0.457], [6.384, 5.913, 6.202], [7.722, 7.331, 3.489], [10.206, 11.011, 9.924], [2.803, 2.105, 5.548], [7.153, 9.071, 5.464], [8.353, 2.033, 10.698]], "Ge": [[10.374, 8.979, 4.62], [7.882, 7.508, 8.3], [10.656, 2.185, 5.055]], "O": [[3.591, 2.045, 4.044], [10.028, 4.121, 8.226], [1.348, 9.063, 1.18], [2.389, 10.843, 3.112], [3.587, 3.024, 7.093], [7.511, 8.991, 7.388], [2.184, 9.028, 9.69], [4.006, 5.392, 8.539], [9.294, 7.666, 4.154], [6.596, 2.237, 5.797], [5.24, 1.081, 7.657], [4.857, 5.141, 6.045], [1.597, 5.432, 4.078], [9.84, 1.937, 9.739], [7.866, 3.002, 3.684], [4.607, 8.176, 8.812], [2.217, 5.152, 6.596], [4.916, 3.105, 9.446], [10.652, 5.217, 5.733], [7.573, 3.332, 9.758], [9.154, 6.664, 7.561], [1.097, 2.646, 8.972], [0.245, 5.857, 1.927], [4.831, 5.981, 1.858], [4.987, 10.902, 3.512], [6.996, 9.061, 3.579], [3.16, 1.224, 9.159], [8.369, 0.539, 2.583], [8.665, 8.99, 1.297], [9.688, 10.264, 8.415], [6.848, 7.26, 5.177], [10.927, 4.378, 10.671], [6.436, 10.345, 1.395], [8.9, 9.783, 5.668], [6.146, 6.278, 10.606], [10.331, 2.203, 3.364], [8.816, 2.705, 1.211], [6.096, 4.05, 0.809], [0.841, 8.023, 3.675], [10.657, 10.197, 3.413], [6.391, 1.573, 10.976], [1.194, 3.1, 5.37], [4.486, 10.231, 10.496], [3.817, 7.701, 0.111], [4.693, 8.553, 2.405], [2.357, 0.503, 5.932], [9.527, 6.632, 0.208], [8.021, 8.243, 9.865], [0.544, 9.348, 5.967], [0.972, 6.881, 10.634], [10.51, 9.035, 10.465], [2.59, 6.955, 2.289], [6.186, 10.502, 5.753], [0.8, 0.419, 10.464], [4.069, 1.177, 1.521], [7.315, 6.291, 2.143], [6.481, 6.485, 7.915], [7.828, 0.616, 7.366], [7.715, 4.7, 5.977], [1.082, 0.064, 8.033], [8.692, 0.169, 11.008], [9.28, 2.873, 5.884], [10.774, 0.736, 5.925]], "Si": [[1.121, 4.834, 5.469], [6.414, 0.811, 6.582], [3.673, 0.773, 3.032], [4.246, 2.098, 8.384], [9.175, 8.171, 10.989], [1.231, 6.579, 3.002], [10.964, 5.846, 0.328], [3.979, 7.307, 1.651], [1.551, 1.081, 9.212], [8.124, 10.532, 1.37], [8.649, 10.261, 7.255], [7.792, 3.176, 5.286], [5.717, 9.7, 2.803], [6.167, 3.159, 10.491], [10.702, 3.323, 9.405], [3.706, 4.799, 7.108], [3.8, 8.889, 9.989], [6.215, 5.664, 1.078], [1.0, 10.839, 6.444], [8.833, 2.131, 2.672], [1.087, 8.513, 10.755]]}}, "structure_relaxed_by_dft": {"cubic_cell_side_angstrom": 10.932, "positions_angstrom": {"Al": [[9.305, 5.031, 6.873], [5.075, 6.513, 9.177], [1.193, 9.636, 2.701], [5.13, 0.422, 0.412], [6.288, 5.861, 6.174], [7.679, 7.249, 3.48], [10.131, 10.892, 9.839], [2.79, 2.118, 5.51], [7.065, 8.995, 5.414], [8.29, 1.991, 10.575]], "Ge": [[10.311, 8.916, 4.578], [7.793, 7.457, 8.25], [10.551, 2.139, 5.044]], "O": [[3.576, 2.111, 4.002], [9.969, 4.082, 8.112], [1.412, 8.977, 1.139], [2.354, 10.841, 3.038], [3.52, 3.028, 7.063], [7.436, 8.921, 7.31], [2.163, 8.894, 9.547], [3.89, 5.397, 8.535], [9.248, 7.59, 4.126], [6.474, 2.228, 5.728], [5.163, 1.075, 7.614], [4.74, 5.136, 6.022], [1.603, 5.394, 4.054], [9.753, 1.869, 9.59], [7.792, 3.012, 3.632], [4.629, 8.132, 8.666], [2.103, 5.141, 6.598], [4.914, 3.164, 9.343], [10.48, 5.15, 5.612], [7.566, 3.362, 9.68], [9.095, 6.639, 7.527], [1.11, 2.609, 8.877], [0.16, 5.793, 1.933], [4.846, 5.944, 1.88], [4.936, 10.842, 3.466], [6.899, 8.957, 3.529], [3.179, 1.261, 9.209], [8.267, 0.533, 2.598], [8.59, 8.878, 1.339], [9.643, 10.154, 8.321], [6.786, 7.189, 5.144], [10.812, 4.281, 10.59], [6.369, 10.25, 1.356], [8.819, 9.725, 5.585], [6.156, 6.176, 10.526], [10.259, 2.175, 3.346], [8.775, 2.66, 1.175], [6.065, 3.971, 0.859], [0.888, 7.976, 3.609], [10.578, 10.139, 3.359], [6.371, 1.551, 10.797], [1.177, 3.073, 5.337], [4.422, 10.126, 10.415], [3.856, 7.543, 0.007], [4.556, 8.516, 2.334], [2.388, 0.502, 5.884], [9.394, 6.533, 0.151], [7.901, 8.232, 9.805], [0.575, 9.239, 5.931], [0.952, 6.774, 10.543], [10.413, 8.938, 10.39], [2.535, 6.781, 2.132], [6.084, 10.407, 5.7], [0.799, 0.409, 10.434], [4.076, 1.253, 1.472], [7.332, 6.191, 2.149], [6.416, 6.393, 7.881], [7.746, 0.629, 7.309], [7.621, 4.663, 5.942], [1.174, 0.017, 8.014], [8.635, 0.14, 10.927], [9.149, 2.779, 5.86], [10.706, 0.714, 5.956]], "Si": [[1.065, 4.796, 5.423], [6.325, 0.808, 6.53], [3.651, 0.85, 2.977], [4.207, 2.122, 8.343], [9.067, 8.087, 10.909], [1.212, 6.507, 2.953], [10.829, 5.752, 0.325], [3.937, 7.214, 1.585], [1.574, 1.062, 9.191], [8.055, 10.425, 1.384], [8.583, 10.187, 7.178], [7.695, 3.148, 5.238], [5.627, 9.617, 2.754], [6.154, 3.169, 10.391], [10.61, 3.269, 9.295], [3.597, 4.806, 7.101], [3.778, 8.799, 9.839], [6.219, 5.584, 1.104], [1.05, 10.721, 6.424], [8.766, 2.119, 2.648], [1.079, 8.403, 10.641]]}}, "run_times": ["melt and quench on the learned potential PET-MAD-S 1.6 (with VASP's single points, to correct its pressure), 6 runs (97 to 102 atoms): 5,372 to 6,376 s each on 4 vCPUs (AMD EPYC, Intel Xeon).", "r²SCAN+rVV10 relaxation in VASP, 6 runs (97 to 102 atoms): 590 to 19,407 s each on 16 vCPUs (AMD EPYC).", "r²SCAN response to a field in VASP, 3 runs (97 to 102 atoms): 1,155 to 2,266 s each on 16 vCPUs (AMD EPYC).", "r²SCAN response to a field in VASP (again, by damped steps, as the Born charges had missed their sum rule), 2 runs (97 to 100 atoms): 2,199 to 2,574 s each on 16 vCPUs (AMD EPYC, Intel Xeon).", "r²SCAN+rVV10 force constants in VASP, 3 runs (97 to 102 atoms): 970 to 1,954 s each on 16 vCPUs (AMD EPYC, Intel Xeon).", "r²SCAN+rVV10 elastic constants in VASP, 6 runs (97 to 102 atoms): 1,712 to 18,947 s each on 16 vCPUs (AMD EPYC, Intel Xeon).", "HSE06 levels in VASP, 4 runs (97 to 102 atoms): 155 to 1,957 s each on 16 vCPUs (AMD EPYC).", "r²SCAN optical spectrum in VASP, 4 runs (97 to 102 atoms): 592 to 1,359 s each on 16 vCPUs (AMD EPYC).", "r²SCAN response to a field in VASP, with no result: 562 s on 16 vCPUs (AMD EPYC)."]}